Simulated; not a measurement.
{"formula": "MgSiO3", "space_group": "Pnma", "property": "point defect", "of": {"defect": "Si vacancy"}, "method": {"name": "HSE06 supercell at one k-point, with the atoms held where r²SCAN left them after a search in PBEsol, and corrected for its size", "program": "VASP 6.6.1, with our DFT code for the band gap and the permittivities, and pydefect 0.10.1 for the correction", "known_error": "This sort of defect wasn't checked systematically, but donors' levels deeper than 0.1 eV were 0.3 eV from measured ones on average, and anion vacancies' 0.5 eV; it binds localised holes less deeply than our study in r²SCAN, by up to 2 eV in the widest gaps."}, "notes": ["Charges from +4 to −4 were calculated, in a supercell of 80 atoms whose images lie 9.5 Å apart. There, at one mean-value k-point, away from Γ, VASP relaxed 84 defect structures with PBEsol, and then, with r²SCAN, the best at each charge that the defect held. A relaxation stops, often at its first step in the second functional, once it is predicted to gain under 4 meV more in the first or 8 meV in the second, and that gain is counted. One that runs out of steps may have up to 50 meV left. The size correction (after Kumagai and Oba) uses a static permittivity of 13 to 24 by axis.", "VASP then ran HSE06 on six of the defect's structures and on the perfect cell, with the atoms held. Those are the states that were stable in r²SCAN or might become so, and the hybrid hasn't tested any other charge. The valence-band top is the perfect cell's highest level, moved by r²SCAN's step from its k-point to the true top, and the gap of 7.9 eV is HSE06's by our DFT code.", "At a charge of −2 or above, the vacancy's holes can bond the anions around it in many ways. So further starting structures brought those anions together, or moved one towards the empty site. The most promising new structures, if any, were also relaxed in r²SCAN, and count where it finds them clearly lower. A still lower one isn't ruled out.", "Only the nearest neighbours are listed, so longer bonds may be left out.", "The remaining notes are on the crystal's structure and ground state.", "The measured crystal that matches it was made under high pressure, and may be only metastable at normal pressure.", "A real form can lie above another if it is made at high pressure or temperature. DFT can also misrank two forms, as r²SCAN puts rutile above anatase, and hcp Co above bcc.", "The gap in r²SCAN is typically 20 to 30% too narrow, by our tests."], "caution": "Some of these results are doubtful; see the notes after them.", "values": {"host_band_gap_eV": 7.93, "stable_charges": null, "transition_levels": [{"charges": "+4/0", "above_valence_band_eV": null, "below_conduction_band_eV": null}, {"charges": "0/-3", "above_valence_band_eV": null, "below_conduction_band_eV": null}, {"charges": "-3/-4", "above_valence_band_eV": 2.13, "below_conduction_band_eV": 5.81}]}, "structure": {"cell": {"a": 4.933, "b": 6.899, "c": 4.774}, "sites": [["Mg", "4c", 0.0576, 0.25, 0.4849], ["Si", "4a", 0, 0, 0], ["O", "4c", 0.466, 0.25, 0.6034], ["O", "8d", 0.2015, 0.5534, 0.6965]], "relaxed_in": "r²SCAN", "starting_structure": "a measured one from the Crystallography Open Database"}, "ground_state": {"method": "r²SCAN", "program": "our DFT code", "energy_above_hull_meV_per_atom": 201, "magnetic_order": "none"}, "notes_on_the_results": {"notes": ["The study in r²SCAN has these doubts. The closed shell at a charge of +2 came out unstable beside a stable open one, from whose structure it wasn't started. So a lower form or spin of it may have been missed, and its energy and levels aren't settled. With the Fermi level at the conduction-band bottom, Mg on Si's site and a distant vacancy of Mg together cost 1.9 eV less, so there this vacancy may turn into such a pair. The charge +1 came out stable among r²SCAN's own states, so the level that skips it may be false. By this method a hole also traps itself in the perfect crystal, by 0.83 eV, so no more than the rest of its depth binds it to the defect. Whether a charge more positive than −2 is stable isn't known, since that turns on an energy that this method can't give. The hybrid ran only on its structures, so a level beside a charge of +2 isn't settled here either.", "As the Fermi level rises through the gap, the defect's charge seems to go from +4 to 0, then −3, then −4. (+4/0) isn't settled, and came out 1.23 eV above the valence-band top and 6.71 eV below the conduction-band bottom. It takes more than one electron at once, and there the charge +3 lies 0.13 eV higher, +2 lies 0.65 eV higher and +1 lies at most 1.23 eV higher (which is what a free hole adds to the charge of 0), so the size of any negative U isn't known. (0/−3) isn't settled: at a charge of −1, a further hole may well be held like the one before it, but this method can't show by how much. The charge of 0 may not be stable at all, since the state at a charge of −2 may lie lower. (−3/−4) lies 2.13 eV above the valence-band top and 5.81 eV below the conduction-band bottom.", "Counting from the valence-band top, the study from r²SCAN's energies, in the same gap, has (+4/+3) at 1.19 eV; (+3/0) at 1.28 eV; (0/−3) unsettled at 1.84 eV; (−3/−4) at 3.05 eV. That study's energy at a charge of −3 isn't plain r²SCAN's, whose self-interaction tends to spread a carrier. The trapped hole's energy is taken from its orbital, as calculated in the same structure without that carrier. Not all of that study's levels are settled.", "At a charge of −4, its 6 nearest O (at first 1.79 Å away) move about 0.2 Å outwards. At a charge of −3, with one unpaired electron and 66% of the atoms' spin on one O, its 6 nearest O (at first 1.79 Å away) move about 0.2 Å outwards. At a charge of 0, one O atom nearby moves 1.4 Å, and then has 2 O at 1.45 to 1.51 Å. At a charge of +4, one O atom nearby moves 1.3 Å, and then has 2 O at 1.45 to 1.50 Å, while one other O atom moves 1.3 Å, and 6 atoms have between them formed 4 O–O bonds of 1.45 to 1.50 Å.", "At a charge of +3, HSE06 leaves a force of 1.4 eV/Å, net of any in the perfect cell, on an atom of a localised state that misses being stable by 0.13 eV, so that state might gain up to some tenths of an eV by relaxing. With self-interaction taken out, the study in r²SCAN traps a hole 3.05 eV from the valence-band top, at a charge of −3. Methods can differ by half an eV or more on such a carrier, even on one structure.", "These further numbers aren't settled. By HSE06's own states, at +4, +3, +2, 0, −3 and −4, (0/−3) lies 2.09 eV above the valence-band top.", "HSE06 often makes so wide a gap too narrow, by a few tenths of an eV or, in the widest, by over 2 eV, so levels may lie further from one edge or both than is given, and one just inside the true gap may be missed.", "The remaining notes are on the crystal's structure and ground state.", "The crystal lies 201 meV per atom above another structure of this formula, a measured one (COD 1548551) in space group P2_1/c."]}, "run_times": {"this_property": ["Our DFT code, r²SCAN single point (20 atoms, 72 k-points): 11 s on 4 vCPUs (Intel Xeon).", "Our DFT code, HSE06 single point with band energies (20 atoms, 32 k-points, bands at 1 k-point): 34 s on 16 vCPUs (Intel Xeon).", "Our DFT code, r²SCAN single point with band energies (20 atoms, 108 k-points, bands at 4 k-points): 12 s on 4 vCPUs (Intel Xeon).", "Our DFT code, r²SCAN DFPT Γ-point phonons, permittivity and Born charges with their ground state (20 atoms, 72 k-points, further k-points of its own for the field's response): 28 s on 16 vCPUs (AMD EPYC).", "pydefect, finite-size charge corrections, 85 runs: 1 to 3 s each on 4 vCPUs, summing to 3.3 min.", "Its runs, timed or not, include those on the perfect crystal, and the semilocal search for the defect's structures."]}}